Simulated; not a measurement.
{"formula": "KZn4P3", "space_group": "R-3m", "property": "point defect", "of": {"defect": "Zn on P's site", "site": ["P", "3b", 0, 0, 0.5]}, "method": {"name": "r²SCAN supercell at one k-point, searched from several starting structures in PBEsol, corrected for its size, and set against HSE06's band edges", "program": "VASP 6.6.1, with our DFT code for the band edges and the permittivity, and pydefect 0.10.1 for the correction"}, "caution": "Some of these results are doubtful; see the notes after them.", "structure": {"cell": {"a": 4.015, "c": 34.23}, "sites": [["K", "3a", 0, 0, 0], ["Zn", "6c", 0, 0, 0.1964], ["Zn", "6c", 0, 0, 0.4134], ["P", "3b", 0, 0, 0.5], ["P", "6c", 0, 0, 0.265]], "relaxed_in": "r²SCAN", "starting_structure": "a measured one from the Crystallography Open Database"}, "values": {"host_band_gap_eV": 1.2, "stable_charges": [0, -1], "further_charges_may_be_stable": true, "transition_levels": [{"charges": "0/-1", "above_valence_band_eV": 0.16, "below_conduction_band_eV": 1.04, "kind": "probably a shallow acceptor"}], "formation_energy_with_fermi_level_at_valence_band_top_eV": {"0": 1.11, "-1": 1.27, "-2": 2.55, "-3": 3.7}, "formation_energy_with_fermi_level_in_mid_gap_eV": 0.68, "growth_for_these_energies": {"favours_the_defect": "most", "chemical_potentials_from_elements_at_0_K_eV": {"Zn": -0.03, "P": -0.7}, "in_equilibrium_with": ["solid KZn₁₃ from the Materials Project", "solid KZnP from the Materials Project"]}, "opposite_growth": {"chemical_potentials_from_elements_at_0_K_eV": {"Zn": -0.26, "P": -0.37}, "in_equilibrium_with": ["solid KZnP from the Materials Project", "solid ZnP₂ from the Materials Project"], "adds_to_formation_energy_eV": 0.56}, "unpaired_electrons": {"0": 1, "-1": 0}}, "ground_state": {"method": "r²SCAN", "program": "our DFT code", "energy_above_hull_meV_per_atom": 0, "magnetic_order": "none"}, "notes_on_the_results": {"notes": ["Charges from +1 to −3 were calculated, in a supercell of 56 atoms whose images lie 10.6 Å apart. There, at one mean-value k-point, away from Γ, VASP relaxed 17 defect structures with PBEsol, and then, with r²SCAN, the best at each charge that the defect held. A relaxation stops, often at its first step in the second functional, once it is predicted to gain under 4 meV more in the first or 8 meV in the second, and that gain is counted. One that runs out of steps may have up to 50 meV left. The size correction (after Kumagai and Oba) uses a static permittivity of 18 to 29 by axis. Of two sites it is on the one that is lowest at a charge of −3, by 1.85 eV in PBEsol. Its other charges were started only there, and on another site its levels may differ.", "Aligned by the mean electrostatic potential, HSE06's valence-band top lies 0.28 eV below r²SCAN's, and its conduction-band bottom 0.18 eV above r²SCAN's, whose gap is 0.73 eV with the supercell's settings. Unless it is said below, a deep level stays put while those edges move, so its depth changes by that edge's shift.", "At a charge of 0 the hole has a wide orbital made of the band's own states, so that hole's energy is counted from the valence-band top, and moves with it from r²SCAN to HSE06. It isn't clear whether one of its orbitals shifts with a band edge from r²SCAN to HSE06, which leaves its donor level (between 0.89 and 1.20 eV below the conduction-band bottom) unsettled.", "At a charge of −1, it has 8 Zn at 2.44 to 2.99 Å, where P had 8 Zn at 2.53 to 2.96 Å. At a charge of 0, with one unpaired electron, it has 8 Zn at 2.46 to 2.99 Å, where P had 8 Zn at 2.53 to 2.96 Å.", "The following capture's numbers are only for information, and aren't settled, since a carrier has a wide orbital, which so small a cell confines. At a charge of 0 the defect can capture an electron from the conduction-band bottom, which frees 1.04 eV. The atoms then move, by 1.6 amu^½ Å in mass-weighted distance, and give 0.20 eV to phonons, so the emission peaks at 0.83 eV. Of that relaxation, 0.10 eV is the correction for the cell's size, mostly for the ions' polarisation beyond it. The motion and its forces are only those within the cell. By the forces that set off that motion, the phonons' mean energy is 29 meV, and so the Huang–Rhys factor is 7.0. That makes the band 0.18 eV wide at half its height in the cold, and 0.25 eV at 300 K. The two states' parabolas cross 0.87 eV up, which is the classical barrier to capture without light. Any error in HSE06's gap passes into these energies.", "Not every starting structure settled in the search for a distortion that traps a hole at a charge of −3, so a lower state at a charge of −2 may have been missed.", "These further numbers aren't settled. A state at a charge of +1 isn't counted, since a carrier is too loosely held for this method to be trusted on its energy. If it is counted, then by r²SCAN's own states, at +1, 0, −1, −2 and −3, (+1/0) lies 0.02 eV above the valence-band top. A carrier in a wide orbital is counted from its band edge there, and moves with it from r²SCAN to HSE06. The energy of so spread a hole depends on the cell. At its one k-point, the perfect crystal's highest filled level lies 0.34 eV below the valence-band top. At a charge of −2 the search for a trapped hole found one that is bound by 0.80 eV, but its level reached the gap's other edge, where this method can't follow it. The distortion that traps the hole costs 0.29 eV, so that its light would peak at 0.11 eV.", "The level (0/−1) is probably shallow, since nearly all of its depth is the correction for the cell's size. Only the nearest neighbours are listed, so longer bonds may be left out.", "The remaining notes are on the crystal's structure and ground state.", "Learned potentials relaxed some other structures of this formula and put them higher, and DFT didn't calculate them, so one may still be lower.", "At its size, the gap in r²SCAN is typically 20 to 40% too narrow, by our tests, and can be under half the real one."], "on_the_method": {"known_error": "This sort of defect wasn't checked systematically, but donors' levels deeper than 0.1 eV were 0.4 eV from measured ones on average, and anion vacancies' 0.6 eV; formation energies were 0.5 eV off for Schottky and Frenkel pairs, nearly all in halides, and a like calculation of neutral oxygen vacancies was 0.8 eV off."}}, "run_times": {"this_property": ["Our DFT code, r²SCAN single point (8 atoms, 100 k-points): 7 s on 4 vCPUs (Intel Xeon).", "Our DFT code, HSE06 single point with band energies (8 atoms, 98 k-points, bands at 1 k-point): 18 s on 16 vCPUs (AMD EPYC).", "Our DFT code, r²SCAN single point with band energies (8 atoms, 98 k-points, bands at 4 k-points): 7 s on 4 vCPUs (Intel Xeon).", "Our DFT code, r²SCAN DFPT Γ-point phonons, permittivity and Born charges with their ground state (8 atoms, 169 k-points, 512-point k-mesh for the density and further k-points of its own for the field's response): 2.1 min on 16 vCPUs (Intel Xeon).", "pydefect, finite-size charge corrections, 25 runs: 2 to 4 s each on 4 vCPUs (AMD EPYC), summing to 63 s.", "Its runs, timed or not, include those on the perfect crystal, and any on an element, but not those behind its hull of competing phases."]}}